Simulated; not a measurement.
{"formula": "Cu2SiS3", "space_group": "Cc", "property": "surface energy and band edges", "of": {"face": "(0 0 1)", "terminations": ["CuSi, with S at 0.58 Å beneath it as cut", "Cu, with 2 S at 2.08 Å beneath it as cut"]}, "method": {"name": "r²SCAN on a slab", "program": "dft"}, "notes": ["The cut parts a slightly buckled plane of atoms, and a face that ends in the whole plane can have very different values.", "The cut breaks 11.5 Cu–S (2.26 to 2.33 Å) and 2.9 Si–S (2.28 Å) bonds per nm², for the two new faces together.", "The slab's two sides differ, so its energy and stress are their means, and any pair of numbers is in the order of the terminations.", "The slab is bare and stoichiometric. A learned potential (PET-OMat) chose its cut.", "The remaining notes are on the crystal's structure and ground state.", "A crystal with this formula and space group has been made, but this one began from another, predicted structure, and needn't have the same arrangement of atoms.", "r²SCAN puts Cu's and Ag's filled d levels too high, so such a compound's gap is typically 0.6 to 1.1 eV too narrow, and can close."], "caution": "Some of these results are doubtful; see the notes after them.", "values": {"mean_surface_energy_J_per_m2": null, "ionisation_energy_eV": null, "electron_affinity_eV": null}, "structure": {"cell": {"a": 10.975, "b": 6.319, "c": 7.01, "beta": 120.54}, "sites": [["Cu", "4a", 0, 0.0807, 0], ["Cu", "4a", 0.1671, 0.4139, 0.5263], ["Si", "4a", 0.3163, 0.0831, 0.9914], ["S", "4a", 0.1274, 0.0865, 0.3744], ["S", "4a", 0.2924, 0.4044, 0.9005], ["S", "4a", 0.4456, 0.0746, 0.3682]], "relaxed_in": "r²SCAN", "starting_structure": "a calculated one from the Alexandria database", "slab": {"atoms": 36, "thickness_A": 18.1, "surface_cell": {"a": 6.32, "b": 6.33, "gamma": 119.9}}}, "ground_state": {"method": "r²SCAN", "program": "dft", "energy_above_hull_meV_per_atom": 22, "magnetic_order": "none"}, "notes_on_the_results": {"notes": ["As cut, the slab has an electric field inside, from a polar cut or from charge that passes between its sides, and it wasn't relaxed. Another termination of this face needn't have one. Such a field tilts a slab's levels, and makes its energy depend on its thickness. So its figures are unreliable, and none is given as a value.", "The remaining notes are on the crystal's structure and ground state.", "Another structure of this formula, one from the Materials Project in space group Cc too but with its atoms arranged differently, lies 16 meV per atom below the crystal."], "on_the_method": {"known_error": "None applies, since it gives no value."}}, "run_times": {"this_property": ["The learned potential PET-OMat, first guess at the structure, which DFT may not use (12 atoms): 10 s on 4 vCPUs (AMD EPYC).", "The learned potential PET-OMat, screening and relaxations of candidate slabs, 6 runs (at most 128 atoms): from 64 s (1 face) to 5.9 min (15 faces) on 16 vCPUs, summing to 15 min.", "r²SCAN single point, 25 runs: from 27 s (48 atoms, 6 k-points, cell with vacuum) to 7.8 min (60 atoms, 54 k-points, cell with vacuum) on 16 vCPUs, summing to 44 min.", "r²SCAN single point, 6 runs (12 atoms): from 23 s (140 k-points) to 40 s (180 k-points) on 4 vCPUs, summing to 3.4 min.", "r²SCAN relaxation in a fixed cell, 2 runs (8 k-points, cell with vacuum): 1.9 min (72 atoms, 5 steps) and 2.2 min (48 atoms, 12 steps) on 16 vCPUs.", "r²SCAN single point with band energies (72 atoms, 15 k-points, bands at 17 k-points, cell with vacuum): 3.9 min on 16 vCPUs (Intel Xeon).", "r²SCAN single point with band energies, 2 runs (12 atoms, bands at 1 k-point): 16 s (75 k-points) and 19 s (100 k-points) on 4 vCPUs (Intel Xeon).", "HSE06 single point with band energies (12 atoms, 75 k-points, bands at 2 k-points): 45 s on 16 vCPUs (Intel Xeon).", "HSE06 single point (48 atoms, 6 k-points, cell with vacuum): 3.2 min on 16 vCPUs (Intel Xeon).", "Together these used 19 vCPU-hours.", "These runs were for 9 cuts of its faces together."]}}